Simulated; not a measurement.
{"reaction": "[Hf(SH)4]2 → 2 Hf(SH)4", "what": "Splitting the dimer of tetrakis(sulfanyl)hafnium, in the gas", "ligands": {"SH": "sulfanyl"}, "about": "Each species is calculated as one uncharged molecule in vacuum, in its lowest form found, whatever its form in a real solid, liquid or vapour. Molecules are chosen to fill series, and some have never been made.", "series": ["Splitting the dimer of M(SH)4, in the gas", "Splitting the dimer of HfZ4, in the gas"], "method": {"program": "The DFT code, in Gaussian basis sets, with all electrons and scalar relativity (X2C).", "structures": "Shapes, conformers and spins were searched with the learned potential OrbMol-v2. The lowest few of each spin were then relaxed in PBE0-D3(BJ), which also gave the harmonic vibrations. That used x2c-TZVPPall on C and H, and the energies' basis on other atoms.", "energies": "Single points on those structures, each with a search for lower electronic states, in x2c-TZVPPall (quadruple zeta from K on) with added diffuse functions, and with no counterpoise correction. Open shells are unrestricted, and so is a singlet where that lowers it. Each species has the spin that is lowest in ωB97M-V, which is the main method. ωB97M(2) is a double hybrid.", "CCSD(T)": "On restricted Hartree–Fock orbitals, in x2c-TZVPPall, plus MP2's change on going to x2c-QZVPPall with added diffuse functions. Hf to Hg instead have cc-pwCVTZ-PP and cc-pwCVQZ-PP, with core potentials. The valence is correlated, with any shells just under it, and the rest is frozen. It isn't extrapolated to a complete basis.", "thermal_terms": "An ideal gas at 1 bar, of rigid rotors with PBE0-D3(BJ)'s unscaled harmonic vibrations. The entropy of modes under about 100 cm⁻¹ is damped by Grimme's formula. Only one conformer counts, so entropies and free energies of floppy molecules are rough. All the methods share these terms, and the spin–orbit shift.", "charges_and_bond_orders": "Intrinsic charges and spin populations come from the DFT code's own form of intrinsic atomic orbitals, and bond orders are Wiberg–Mayer indices in similar orbitals.", "spin_orbit_coupling": "Its shift is that of self-consistent two-component PBE0, in a triple-zeta basis with spin–orbit core potentials on heavy atoms. A light degenerate radical has its first-order lowering instead, and a free F, Cl or Br atom has its hydride's shift plus that lowering (an atom's from the DFT code's built-in PBE atom)."}, "check_against_measurements": "This reaction counts as unchecked, as the check had too few cases like it. On 20 measured enthalpies of splitting dimers (halides of Li, Na, K, Al, Ga, In, Sn and Fe, and Al2Me6), ωB97M-V is off by a mean of 5 kJ/mol (3.1%), and passes the marks that were set beforehand.", "check_of_the_search": "Of 139 random reactions that were searched again, with 2.5 times the effort and other random starts, 0 of 263 species and 2 of 32 saddles came out over 4 kJ/mol lower. The largest fall in a barrier was 41 kJ/mol (13%). The reaction enthalpies moved by a mean of 0.1 kJ/mol (0.04%). That leaves out 1 whose repeat hadn't ended.", "products_less_reactants": {"enthalpy_at_298_K_kJ_per_mol": {"ωB97M-V": 142.3, "PBE0-D3(BJ)": 145.3, "r²SCAN-D4": 120.5, "ωB97M(2)": 151.9, "CCSD(T)": 142.0}, "agreement": "The 5 values agree on its sign. They span 31 kJ/mol, or 22% of ωB97M-V's.", "its_parts_kJ_per_mol": {"ωB97M-V electronic energy": 153.3, "spin–orbit shift": -0.6, "PBE0-D3(BJ) zero-point energy": -14.0, "heating to 298 K": 3.6}, "PBE0-D3(BJ)_entropy_at_298_K_J_per_mol_K": 225, "ωB97M-V_Gibbs_energy_at_1_bar_kJ_per_mol": {"298 K": 75, "500 K": 30, "700 K": -15}, "D3(BJ)_dispersion's_part_of_PBE0's_value_kJ_per_mol": 41.8}, "ceilings_on_the_rate": {"method": "A rough ceiling, as no path was searched: the equilibrium constant, times the rate at which the two products would rejoin if every collision of hard spheres 5 Å across did so, and at most kT/h. A barrier to rejoining, a change of spin or the need to line up makes the real rate lower, perhaps by powers of ten. It's the forward rate alone, in the high-pressure limit, so a small molecule at a reactor's pressure can be far slower, and a surface far faster. The rates aren't checked against measurements, and an error of 10 kJ/mol changes one 8-fold at 300 °C. The methods share their entropies, whose error can be tenfold too, and isn't in the spread.", "200 °C": {"log10_of_the_rate_per_s": {"ωB97M-V": 5.2, "PBE0-D3(BJ)": 4.9, "r²SCAN-D4": 7.7, "ωB97M(2)": 4.2, "CCSD(T)": 5.3}, "spread_across_methods_in_powers_of_ten": 3.5, "in_ωB97M-V": {"set_by": "the products' parting", "ΔH_kJ_per_mol": 141, "log10_of_the_prefactor_of_exp(−ΔH/RT)_per_s": 20.8}}, "300 °C": {"log10_of_the_rate_per_s": {"ωB97M-V": 7.9, "PBE0-D3(BJ)": 7.7, "r²SCAN-D4": 9.9, "ωB97M(2)": 7.1, "CCSD(T)": 8.0}, "spread_across_methods_in_powers_of_ten": 2.9, "in_ωB97M-V": {"set_by": "the products' parting", "ΔH_kJ_per_mol": 140, "log10_of_the_prefactor_of_exp(−ΔH/RT)_per_s": 20.7}}, "400 °C": {"log10_of_the_rate_per_s": {"ωB97M-V": 9.8, "PBE0-D3(BJ)": 9.6, "r²SCAN-D4": 11.5, "ωB97M(2)": 9.0, "CCSD(T)": 9.8}, "spread_across_methods_in_powers_of_ten": 2.4, "in_ωB97M-V": {"set_by": "the products' parting", "ΔH_kJ_per_mol": 138, "log10_of_the_prefactor_of_exp(−ΔH/RT)_per_s": 20.5}}}, "species": [{"species": "[Hf(SH)4]2", "name": "tetrakis(sulfanyl)hafnium dimer", "formula": "H8Hf2S8", "spin": "singlet", "starts_relaxed": {"by the learned potential": 100, "by DFT, until clearly higher": 7}, "in_PBE0-D3(BJ)": {"bonds_to_the_centre": [{"ligand": "SH", "count": 1, "binds": "bridging", "distances_Å": {"Hf–S": [2.473, 2.836]}, "sum_of_those_bonds'_orders": 1.21, "ligand's_intrinsic_charge_e": -0.18}, {"ligand": "SH", "count": 1, "distances_Å": {"Hf–S": 2.413}, "bond_order": 1.09, "relaxed_force_constant_N_per_m": 204, "ligand's_intrinsic_charge_e": -0.26}, {"ligand": "SH", "count": 3, "distances_Å": {"Hf–S": 2.431}, "bond_order": 1.05, "relaxed_force_constant_N_per_m": 188, "ligand's_intrinsic_charge_e": -0.28}, {"ligand": "SH", "count": 1, "binds": "bridging", "distances_Å": {"Hf–S": [2.649, 2.664]}, "sum_of_those_bonds'_orders": 1.07, "ligand's_intrinsic_charge_e": -0.23}, {"ligand": "SH", "count": 1, "distances_Å": {"Hf–S": 2.446}, "bond_order": 1.03, "relaxed_force_constant_N_per_m": 177, "ligand's_intrinsic_charge_e": -0.32}, {"ligand": "SH", "count": 1, "binds": "bridging", "distances_Å": {"Hf–S": [2.519, 2.75]}, "sum_of_those_bonds'_orders": 1.19, "ligand's_intrinsic_charge_e": -0.18}], "angles_degrees": {"S–Hf–S": [72, 79, 87, 97, 100, 101, 102, 121, 129, 169]}, "distance_between_the_centres_Å": 3.492, "bond_order_between_the_centres": 0.06, "centre's_charge_e": {"intrinsic": 1.04, "Bader": 2.26}, "dipole_moment_D": 2.33, "highest_filled_level_eV": -7.5, "orbital_gap_eV": 4.67, "zero_point_energy_kJ_per_mol": 195.5, "entropy_at_298_K_J_per_mol_K": 656, "strongest_harmonic_infrared_bands_[cm⁻¹,km/mol]": [[224, 54], [316, 39], [326, 119], [342, 89], [438, 38]], "atoms_Å": "Hf 0.000 0.000 0.000; S -0.471 -2.003 1.372; H 0.051 -2.925 0.542; S -1.766 1.546 -0.558; H -1.994 0.900 -1.721; S 0.493 -1.005 -2.158; H 1.341 -1.891 -1.599; S -0.041 1.064 2.426; H -1.214 0.572 2.862; Hf 1.642 -0.938 2.935; S 2.540 -3.087 2.189; H 3.746 -2.870 2.742; S 3.601 0.186 3.825; H 3.319 -0.195 5.084; S 0.347 -1.361 4.949; H 0.699 -2.661 4.914; S 2.376 0.473 0.692; H 2.985 -0.453 -0.067"}}, {"species": "Hf(SH)4", "name": "tetrakis(sulfanyl)hafnium", "formula": "H4HfS4", "spin": "singlet", "starts_relaxed": {"by the learned potential": 32, "by DFT, until clearly higher": 3}, "in_PBE0-D3(BJ)": {"bonds_to_the_centre": [{"ligand": "SH", "count": 4, "distances_Å": {"Hf–S": 2.407}, "bond_order": 1.11, "relaxed_force_constant_N_per_m": 203, "ligand's_intrinsic_charge_e": -0.26}], "angles_degrees": {"S–Hf–S": [109, 111]}, "centre's_charge_e": {"intrinsic": 1.05, "Bader": 2.21}, "dipole_moment_D": 0.0, "highest_filled_level_eV": -7.91, "orbital_gap_eV": 5.83, "zero_point_energy_kJ_per_mol": 90.7, "entropy_at_298_K_J_per_mol_K": 441, "strongest_harmonic_infrared_bands_[cm⁻¹,km/mol]": [[224, 31], [344, 91], [364, 46], [499, 32], [511, 37]], "atoms_Å": "Hf 0.000 0.000 0.000; S -1.641 1.760 0.064; H -0.666 2.626 0.411; S -0.951 -1.914 -1.108; H -1.710 -2.141 -0.015; S 1.953 0.709 -1.215; H 1.151 1.191 -2.188; S 0.640 -0.558 2.253; H 1.231 -1.677 1.785"}}], "notes_on_the_results": {"remarks": ["The dimer is bridged by 3 SH."]}, "run_times": ["search over shapes, conformers and spins, with the learned potential OrbMol-v2, 2 runs (9 to 18 atoms): 55 to 371 s each on 4 vCPUs (AMD EPYC).", "PBE0-D3(BJ) relaxations and vibrations, in the DFT code (18 atoms): 2,002 s on 16 vCPUs (AMD EPYC).", "single points in four functionals, with PBE0's charges and bond orders, in the DFT code (18 atoms): 209 s on 16 vCPUs (AMD EPYC).", "PBE0-D3(BJ) relaxations and vibrations, in the DFT code (9 atoms): 588 s on 8 vCPUs (AMD EPYC).", "single points in four functionals, with PBE0's charges and bond orders, in the DFT code (9 atoms): 97 s on 8 vCPUs (AMD EPYC).", "PBE0 single points without and with spin–orbit coupling, in the DFT code (18 atoms): 61 s on 8 vCPUs (AMD EPYC).", "CCSD(T) in a triple-zeta basis, and MP2 in a quadruple-zeta one, in the DFT code (18 atoms): 50 s on one H200.", "PBE0 single points without and with spin–orbit coupling, in the DFT code (9 atoms): 22 s on 4 vCPUs (AMD EPYC).", "CCSD(T) in a triple-zeta basis, and MP2 in a quadruple-zeta one, in the DFT code (9 atoms): 90 s on 16 vCPUs (AMD EPYC)."]}